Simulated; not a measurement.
{"formula": "ZrFe2Pd8", "space_group": "C2/m", "property": "magnetic ground state among collinear orders", "method": {"name": "r²SCAN", "program": "dft", "known_error": "On metals of V to Ni other than oxides and halides in our tests, it told rightly whether a magnet has a net moment or is an antiferromagnet in 82 of 96, made strong magnets' net moments 14% too large on average, and gave moments to 13 of 22 that have no magnetic order. Its competing phases and elements may have used any of our builds. Put on one zero, their energies agreed within 0.13 meV per atom in nine of ten, but about one magnetic run in fifty ended in another state."}, "notes": ["The moments are spins alone, and a site's is that within a sphere whose radius is about 0.4 of its atom's shortest bond.", "A label such as Pd1 counts that element's sites, in the structure's order.", "Moments that are too large can reverse the polarisation's sign, as they do in iron.", "r²SCAN puts the magnetic metals Cr, Fe and Co too low in energy beside many of their compounds, so one that has been made can seem unstable, most of all where that element is among its competing phases.", "In our tests r²SCAN made most magnetic metals' net moments too large, a few by over half. A weak moment can be several times too large, and even a large one may not be real."], "caution": "Some of these results are doubtful; see the notes after them.", "values": {"magnetic_order": "ferromagnetic", "kind_of_order_is_decided_in_this_method": true, "net_moment_μB_per_formula_unit": 7.57, "magnetisation_T": 0.53, "site_moments_μB": {"Zr": -0.12, "Fe": 3.46, "Pd1": 0.21, "Pd2": 0.16, "Pd3": 0.15, "Pd4": 0.09}, "spin_polarisation_at_fermi_level_percent": -21, "list_of_orders": [{"order": "parallel spins", "energy_meV_per_magnetic_atom": 0}, {"order": "spins opposed in none of the Fe–Fe pairs at 3.01 Å, none at 4.66 Å and half at 5.87 Å", "energy_meV_per_magnetic_atom": 7.4}, {"order": "spins opposed in none of the Fe–Fe pairs at 3.01 Å, none at 4.66 Å and all at 5.87 Å", "energy_meV_per_magnetic_atom": 17.5}, {"order": "spins opposed in none of the Fe–Fe pairs at 3.01 Å, all at 4.66 Å and none at 5.87 Å", "energy_meV_per_magnetic_atom": 44}, {"order": "spins opposed in all of the Fe–Fe pairs at 3.01 Å, none at 4.66 Å and none at 5.87 Å", "energy_meV_per_magnetic_atom": 66}]}, "structure": {"cell": {"a": 13.881, "b": 3.988, "c": 6.28, "beta": 108.01}, "sites": [["Zr", "2a", 0, 0, 0], ["Fe", "4i", 0.2778, 0, 0.349], ["Pd", "4i", 0.1044, 0, 0.463], ["Pd", "4i", 0.1822, 0, 0.9211], ["Pd", "4i", 0.3544, 0, 0.7976], ["Pd", "4i", 0.456, 0, 0.2734]], "relaxed_in": "r²SCAN", "starting_structure": "a calculated one from the Alexandria database"}, "ground_state": {"method": "r²SCAN", "program": "dft", "energy_above_hull_meV_per_atom": 44}, "notes_on_the_results": {"notes": ["By their coarse meshes of k-points, the list's energies can be several meV off.", "The polarisation is averaged over about 0.1 eV, and is negative since it favours the minority spin.", "This is the lowest state found from 14 collinear starts. The list's distances and energies, per Fe, are from rougher runs with fewer k-points, on the structure relaxed from parallel spins. With the two compared states relaxed and with the full k-points, the best other state of short period (spins opposed in none of the pairs at 3.01 Å, none at 4.66 Å and all at 5.87 Å) lies 17.7 meV per Fe higher. An order that turns over less often, as with two layers up and two down, or unevenly, as with one spin in four, lies closer to parallel spins, at +9.3 meV per Fe with the full k-points, but isn't counted as the best other state. The list leaves out further states, from +72 up."]}}